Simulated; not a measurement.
{"what": "One Ar atom of 50 eV hits GaN(0001), with three Cl for every four top Ga atoms, along the normal, as an ion from a plasma would", "aimed_at": "a point 0.1 Å from the middle of the widest gap between the top atoms", "series": "Other records change one of the energy, the projectile, the angle, the aim and the surface.", "method": "Born–Oppenheimer dynamics on r²SCAN forces from plane-wave PAW DFT in VASP, at a cutoff of 400 eV, with the PAW files N_GW_new, Ga_d_GW, H_GW, Cl_h and Ar_GW, the Γ point, Gaussian smearing of 0.08 eV and no dipole correction. Our script moved the atoms by velocity Verlet, with a varying time step. The slab was relaxed in r²SCAN, to forces of 0.03 eV/Å, and starts at rest, with no thermal or zero-point motion. The Ar arrives as a neutral atom with 50 eV far from the surface, and stands for an ion that has been neutralised on its way in. The atoms at the slab's back are on weak springs, with friction and a mass of at least 16 daltons, so that they take up the shock as a deep solid would. Atoms over 4.1 Å to the side of the first contact have a weaker friction, which takes up what would have spread sideways, unless the projectile has touched them or they're off their sites. Spin-polarised states are tried as atoms come loose. They're also tried every 70 steps while a bond is broken. From 644 fs on, up to 32 more trials come every four steps while a recoil of B, C, N, O, S, Se, Mo or W that has been torn from its bonds has no moment, or has come back with a high spin (when a lower one is tried), and up to 20 of them every ten steps while a bond is broken and there's no spin. A torn recoil counts as loose. If a trial's state is lower, and the atom or group that gains the moment is loose, that gets the difference back as motion, having been pulled back by too high a state. Otherwise the difference is lost. Whatever comes clear of the slab is taken out of the cell, and its energy is corrected for the rest of its way by calculating it and the slab apart. The run ends 60 fs after the last atom had 1 eV or was on its way out, or at a limit of time or steps. It goes on for up to 510 fs after the hardest collision while a halogen, or a projectile heavier than He, is driven in and most of the energy is potential, since it may then rebound. This one was calm at 644 fs, but was continued since something seemed to be on its way out. This one reached its limit at 700 fs, and was continued while something was on its way out, for up to half as long again. If a bond has changed, an atom other than H is over 2 Å from its place, or the slab has gained or lost an atom, it's then relaxed with its back held, which is a sudden quench.", "surface": "The slab was cut from the bulk crystal, with 4 bilayers, and H on three in four of the back's N atoms, which fills its bands. The lowest 2 bilayers and those H are held. The best arrangements from annealing with the learned potential PET-MAD-S were at most 0.01 eV lower in DFT. The slab is undoped, so the field of the crystal's spontaneous polarisation isn't screened by carriers. In the pattern that was calculated for this cell, two Cl in three lean into uneven bridges. For this impact it was thickened by 5.1 Å of its crystal. The cell is Ga₇₂Cl₉N₇₂H₉, over 105 Å², and 16.7 Å thick. Here only 33 atoms count as its back, and the rest are free.", "known_errors": "This is one trajectory, and no yield or mean. The first collision changes smoothly with the aim and the energy, but what leaves and what damage stays can change wholly with a shift of a few tenths of an Å, as a real surface's vibrations would bring. The surface is undamaged, where one under a plasma is soon disordered. The electrons stay in their ground state, so an ion's neutralisation energy and any heating of the electrons are left out. Along the part of its path that lies no more than 1 Å outside the slab, Lindhard and Scharff's formula puts the projectile's loss to them at 3.4 eV (7% of its energy), which is only a rough guide for so slow an atom, and ignores the slab's gap, which should lessen it. The usual cells' sizes and frictions were tested with the learned potential NEP89 and a ZBL repulsion, on 780 impacts of Ar at 25 to 75 eV on 13 surfaces, against cells of about 800 to 1,500 atoms, which for the amorphous ones were wider but no deeper. The projectile's fate was the same in 97%, and the energy that it kept differed by a mean 0.4% of the impact's. Where either cell lost an atom off its top, both lost as many in about 70%. The counts of broken bonds differed by 28% of their mean. This sort of impact hasn't been checked against measurements.", "doubts": ["Some of these results are doubtful; see the notes after them."], "depths": "Depths count down from the host's top, which is the highest atom of its own elements in the slab at rest, outside any loose molecule, and are negative above that. Bonds are judged by distance.", "first_atoms_near_the_line_of_flight_in_r²SCAN": [{"atom": "Ga", "depth_Å": 0.12, "off_the_line_by_Å": 0.89, "bonded_to": "1 Cl and 3 N", "its_shortest_bond_Å": 1.93, "Bader_charge_e": 1.62}, {"atom": "N", "depth_Å": 0.74, "off_the_line_by_Å": 0.96, "bonded_to": "4 Ga", "its_shortest_bond_Å": 1.94, "Bader_charge_e": -1.57}, {"atom": "Ga", "depth_Å": 2.69, "off_the_line_by_Å": 1.03, "bonded_to": "4 N", "its_shortest_bond_Å": 1.94, "Bader_charge_e": 1.6}, {"atom": "N", "depth_Å": 3.35, "off_the_line_by_Å": 0.81, "bonded_to": "4 Ga", "its_shortest_bond_Å": 1.94, "Bader_charge_e": -1.61}], "outcome_in_r²SCAN": "The Ar is reflected, and keeps 0.43 eV (0.9% of its energy). Knocked off the top: GaCl and N₂. Once relaxed, atoms of the slab that have moved by over 1 Å: 6 Cl (the deepest began 1.8 Å above the host's top). The furthest move is 4.72 Å. Bonds between its remaining atoms that are broken: 5 Ga–Cl. New ones: 6 Ga–Cl and 3 Ga–Ga (2.23 to 2.79 Å).", "the_trajectory_in_r²SCAN": {"fs": 922, "steps": 366, "the_projectile's_greatest_depth_Å": -0.19, "its_closest_approaches_Å": {"Cl": 2.23, "Ga": 1.45, "N": 1.69}, "falls_to_a_lower_electronic_state": ["0.30 eV at 296 fs", "0.02 eV at 647 fs"], "what_came_clear": [{"what": "Ar", "through": "the top", "clear_after_fs": 880, "kinetic_energy_far_away_eV": 0.43, "degrees_from_the_normal": 14, "turned_by_degrees": 166, "cost_of_the_rest_of_its_way_when_taken_out_eV": 0.0}, {"what": "GaCl", "through": "the top", "clear_after_fs": 880, "from_depths_Å": [0.0, -1.8], "degrees_from_the_normal": 23, "cost_of_the_rest_of_its_way_when_taken_out_eV": 0.17, "kinetic_energy_of_spinning_and_vibrating_then_eV": 0.33}, {"what": "N₂", "through": "the top", "clear_after_fs": 922, "from_depths_Å": [0.7, 0.7], "degrees_from_the_normal": 31, "cost_of_the_rest_of_its_way_when_taken_out_eV": 0.02, "kinetic_energy_of_spinning_and_vibrating_then_eV": 0.14}], "greatest_kinetic_energy_of_one_of_the_slab's_atoms_eV": {"N": {"in_the_trajectory": 7.16, "from_a_head-on_collision_of_two_free_atoms": 38.44}, "Ga": {"in_the_trajectory": 13.52, "from_a_head-on_collision_of_two_free_atoms": 46.31}, "Cl": {"in_the_trajectory": 1.29, "from_a_head-on_collision_of_two_free_atoms": 49.82}}, "where_the_energy_is_at_the_end_eV": {"the_motion_of_all_that_left": 3.14, "the_motion_of_all_that_stayed": 6.6, "potential_energy": 14.98, "taken_up_by_friction": 25.46, "lost_in_changes_of_electronic_state": 0.32, "lost_by_the_total's_error": -0.51}, "some_steps": {"columns": ["fs", "the projectile's depth, Å", "its kinetic energy, eV", "its nearest atom, Å", "the slab's kinetic energy, eV", "the potential energy, eV"], "rows": [[0.8, -4.77, 50.03, "Cl 3.68", 0.0, -0.03], [5.0, -4.12, 49.91, "Cl 3.18", 0.0, 0.1], [9.2, -3.47, 49.19, "Cl 2.74", 0.0, 0.83], [13.5, -2.83, 47.06, "Cl 2.41", 0.05, 2.93], [17.8, -2.18, 43.98, "Cl 2.24", 0.36, 5.72], [22.3, -1.53, 41.04, "Ga 1.90", 1.2, 7.78], [27.2, -0.9, 26.36, "Ga 1.47", 3.91, 19.83], [28.4, -0.78, 21.61, "Ga 1.45", 6.01, 22.55], [154.0, -1.02, 0.6, "Ga 2.66", 11.92, 33.7], [397.9, -1.9, 0.53, "Ga 2.58", 11.19, 25.72], [607.6, -3.25, 0.28, "Ga 2.75", 9.69, 22.39], [860.2, -6.43, 0.43, "Ga 4.17", 10.82, 14.73], [902.3, null, null, null, 8.84, 14.48]]}}, "the_hardest_collision": {"about": "The step with the greatest force on the projectile, before anything had left. Its potential energy counts from the slab at rest and the projectile far away, and is a single point in each method on r²SCAN's structures.", "fs": 28.4, "depth_Å": -0.78, "nearest_atom": "Ga", "distance_Å": 1.45, "r²SCAN_force_eV_per_Å": 65.2, "the_projectile's_kinetic_energy_eV": 21.61, "potential_energy_eV": {"r²SCAN": 22.55, "r²SCAN+rVV10": 22.29, "PBEsol": 21.39, "RPBE": 23.36}, "the_methods'_spread": "1.97 eV, which is 4% of the impact's energy"}, "afterwards": {"about": "The slab was relaxed in r²SCAN to forces of 0.05 eV/Å, which can leave a few tenths of an eV of strain. The lasting energy is that of this slab, and of each atom or group that was taken out, relaxed and at rest, over the untouched slab's and the free projectile's. The other methods' are single points on r²SCAN's structures.", "lasting_energy_eV (negative is downhill)": {"r²SCAN": 5.62, "r²SCAN+rVV10": 6.39, "PBEsol": 5.56, "RPBE": 2.59}, "methods_on_its_sign": "they agree", "starting_places_with_no_like_atom_within_1_Å": "1 Ga, 7 Cl and 2 N", "the_furthest_moves_of_over_1_Å": ["Cl from 3.40 4.23 1.84 to 5.13 8.61 1.41", "Cl from -1.10 4.23 1.80 to 1.41 2.76 1.75", "Cl from -2.06 0.97 1.80 to -1.99 2.90 2.00", "Cl from -4.78 -2.43 2.10 to -3.69 -2.97 1.55", "Cl from 1.19 -4.66 1.84 to 1.81 -3.66 1.90"]}, "starting_structure": {"about": "36 atoms at and beneath the first contact, relaxed in r²SCAN. All places are in Cartesian Å, with x and y from the aim, and z from the host's top. The line of flight crosses x = y = 0 at z = 0.00.", "cell": [[-5.503, 9.531, 0.0], [-11.006, 0.0, 0.0], [0.0, 0.0, 30.7]], "r²SCAN_gap_on_these_k-points_eV": 2.55, "atoms": ["Cl 2.81 -1.25 2.10", "Cl -1.01 -2.13 1.84", "Cl 1.25 1.77 1.80", "Cl -2.06 0.97 1.80", "Cl -1.10 4.23 1.80", "Ga -2.39 -0.83 0.00", "Ga 2.96 2.38 0.00", "Ga 3.00 -4.12 -0.01", "Ga 3.02 -0.90 -0.04", "Ga 0.21 -2.44 -0.09", "Ga -2.46 -4.08 -0.09", "Ga 0.35 0.82 -0.12", "Ga 0.17 3.94 -0.12", "Ga -2.45 2.21 -0.13", "N 2.07 -2.51 -0.66", "N -3.32 -2.44 -0.66", "N 4.86 -0.85 -0.68", "N 2.00 3.92 -0.73", "N -0.58 -0.77 -0.74", "N 2.19 0.72 -0.75", "N -3.45 0.67 -0.75", "N -0.64 -4.03 -0.77", "N -0.65 2.32 -0.79", "Ga 2.10 -2.45 -2.64", "Ga -3.37 -2.43 -2.64", "Ga 2.14 0.73 -2.68", "Ga -0.63 -0.82 -2.69", "Ga -3.41 0.72 -2.69", "Ga -0.64 -4.03 -2.71", "Ga -0.64 2.33 -2.74", "N 3.03 -0.87 -3.31", "N 0.28 -2.43 -3.33", "N -2.47 -0.86 -3.33", "N 3.03 2.34 -3.32", "N 0.30 0.75 -3.35", "N -2.48 2.30 -3.35"]}, "notes_on_the_results": {"doubts": ["The run reached its limit of time at 700 fs, and was stopped at 922, so more might yet have happened."]}, "run_times": ["r²SCAN relaxation in VASP (162 atoms): 3,050 s on 32 vCPUs (AMD EPYC).", "single points of a free atom or molecule in VASP, in several spin states (r²SCAN), 4 runs (1 to 3 atoms): 32 to 70 s each on 16 vCPUs (AMD EPYC, Intel Xeon).", "a leg of a r²SCAN trajectory in VASP, 11 runs (163 atoms): 783 to 7,615 s each on 32 vCPUs (AMD EPYC, Intel Xeon).", "single points in VASP (r²SCAN, r²SCAN+rVV10, PBEsol, RPBE), 3 runs (158 to 163 atoms): 408 to 1,359 s each on 32 vCPUs (AMD EPYC).", "single points of a free atom or molecule in VASP, in several spin states (r²SCAN, r²SCAN+rVV10, PBEsol, RPBE), 3 runs (1 to 2 atoms): 54 to 489 s each on 16 vCPUs (AMD EPYC, Intel Xeon).", "r²SCAN relaxation in VASP, after an impact (158 atoms): 4,326 s on 32 vCPUs (AMD EPYC).", "r²SCAN relaxation in VASP, after an impact, 2 runs (2 atoms): 68 to 75 s each on 4 vCPUs (Intel Xeon).", "r²SCAN single point in VASP, with Bader's charges by critic2 (162 atoms): 350 s on 32 vCPUs (AMD EPYC)."]}